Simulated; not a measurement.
{"formula": "SrHgAl", "space_group": "Imm2", "property": "optical response and colour of a metal", "method": {"name": "r²SCAN", "program": "dft", "known_error": "In our tests on 21 metals, its reflectance near 633 nm missed the measured one by 4 percentage points in the median, but by 19 to 28 in copper, TiN and AuAl₂, and in an earlier test by 38 in VN."}, "notes": ["The spectrum is that of independent particles, without local fields or spin–orbit coupling. The free electrons' damping isn't calculated, but taken as 0.1 eV. The transitions between bands are smeared by 0.1 eV, and their lifetimes, which would smooth peaks and dips, are left out.", "A reflectance is a flat surface's at normal incidence, and the colour is that of its mirror reflection in daylight. They and ε are means over polarisations. The film is free-standing and has that mean ε, and the sunlight is AM1.5G. The sphere is far smaller than the wavelength, and a value for a range is a mean over photon energy. The dip is the lowest clear local minimum from 390 to 750 nm, and its place is only rough.", "The lowest plasmon is taken as the first energy at which ε₁ rises through zero with an ε₂ under 2, or under 5 if that zero is sharp. The strongest peak of energy loss can lie far higher. Over 8 eV ε₁ often grazes zero, so the plasmon can be many eV wide, and another zero could have counted. Its energy hasn't been tested against measurement."], "structure": {"cell": {"a": 4.815, "b": 7.862, "c": 8.313}, "sites": [["Sr", "2a", 0, 0, 0], ["Sr", "2b", 0, 0.5, 0.0753], ["Hg", "4d", 0, 0.2212, 0.3756], ["Al", "4d", 0, 0.3179, 0.7079]], "relaxed_in": "r²SCAN", "starting_structure": "a calculated one from the Alexandria database"}, "values": {"unscreened_plasma_energy_of_free_electrons_eV": 3.55, "least_unscreened_plasma_energy_over_polarisations_eV": 3.26, "polarisation_of_plasmon_and_onset": "along a", "lowest_plasmon_eV": 9.99, "interband_onset_eV": null, "reflectance_percent": {"450 nm": 51, "550 nm": 57, "633 nm": 58, "650 nm": 56}, "permittivity_at_633_nm": {"ε1": 0.23, "ε2": 26}, "dip_in_reflectance": {"wavelength_nm": 410, "reflectance_percent": 48}, "interband_ε2": {"0.5 eV": 13, "0.75 eV": 26, "1 eV": 41, "1.25 eV": 32, "1.5 eV": 18, "2 eV": 24, "3 eV": 12, "5 eV": 3.5}, "colour_CIELAB": {"L*": 80, "a*": -1, "b*": 6, "C*": 6}, "sunlight_absorbed_by_an_opaque_piece_percent": 44, "daylight_through_a_10_nm_film_percent": 24, "width_of_hyperbolic_range_eV": 0.0, "absorption_of_a_small_sphere_in_water_um2_per_um3": {"400 to 700 nm": 18, "700 to 1350 nm": 5.6}, "mean_interband_ε2_from_800_to_2500_nm": 28}, "ground_state": {"method": "r²SCAN", "program": "dft", "energy_above_hull_meV_per_atom": 0, "magnetic_order": "none"}, "notes_on_the_results": {"notes": ["The free electrons' plasma energy is 3.55 eV (3.9 along a, 3.3 along b and 3.5 along c). The plasmon is given for light polarised along a, where the crystal conducts best. That polarisation's ε₁ first rises through zero at 0.59 eV, but with an ε₂ of 25 that is too damped to count as a plasmon. The lowest zero that is sharp, or has little loss, is the plasmon at 9.99 eV.", "Up to 8 eV, the mean ε₂ of the transitions between bands has local peaks of 41 at 1.0 eV and 25 at 2.0 eV. For light polarised along a, the ε₂ of the transitions between bands is already over 1 at 0.3 eV, the lowest energy that is looked at, so no onset is given. A clear window, in which it stays under 1 just above the plasmon, is looked for only where the plasmon lies under 5 eV.", "At 633 nm, by axis, ε is −1.7 + 23i along a, −2.5 + 22i along b and 4.9 + 31i along c.", "Between 0.5 and 5 eV, a small sphere of it in water absorbs with its most prominent peak at 1.60 eV, where its cross-section for each volume is 9.6 μm² per μm³ and ε is 3.0 + 12i for the polarisation that absorbs most. By 5 eV that cross-section has risen further, to 129. The sphere's plasmon needs ε₁ near −3.5 and a small ε₂.", "From 0.98 eV to 1.72 eV, ε₁ is negative for one polarisation and positive for another, and that is the widest of several such stretches. But to count as hyperbolic it has to be larger in size than ε₂ in both, and no such range is 0.05 eV wide. Within that stretch it comes nearest at 1.25 eV, where ε is −14 + 38i along a, 12 + 33i along b and −8.5 + 29i along c."]}, "run_times": {"this_property": ["r²SCAN single point with independent-particle optics (6 atoms, 384 k-points, 96-point k-mesh for the optics, 88 bands, k·p interpolation between the k-points): 38 s on 4 vCPUs (AMD EPYC)."]}}